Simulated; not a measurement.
{"formula": "ScCu2In", "space_group": "Fm-3m", "property": "surface energy and work function", "of": {"face": "(1 1 0)", "termination": "ScCu2In, with ScCu2In at 2.25 Å beneath it as cut"}, "method": {"name": "r²SCAN on a slab", "program": "dft", "known_error": "In our r²SCAN tests, work functions were 0.2 eV too low on average and up to 0.7 (37 faces of 16 crystals), and five elements' mean surface energies within 21% of measurement; compounds' are untested."}, "notes": ["The surface stress is rough: in our test on one face of a metal, it went from 0.8 to 1.9 N/m with the mesh and the thickness.", "The cut breaks 14.0 Cu–Cu (3.18 Å), 14.0 Cu–In (2.75 Å), 14.0 Sc–Cu (2.75 Å) and 14.0 Sc–In (3.18 Å) bonds per nm², for the two new faces together.", "The slab is bare and stoichiometric. A learned potential (PET-OMat) chose its cut and starting positions, from which r²SCAN relaxed it. A reconstruction may have been missed, and no other thickness was tried."], "values": {"surface_energy_J_per_m2": 1.45, "work_function_eV": 4.05, "tensile_surface_stress_averaged_over_directions_N_per_m": 1.7, "outer_atoms_move_out_from_slab_middle_A": {"Sc": 0.06, "Cu": -0.09, "In": 0.04}}, "structure": {"cell": {"a": 6.362}, "sites": [["Sc", "4a", 0, 0, 0], ["Cu", "8c", 0.25, 0.25, 0.25], ["In", "4b", 0.5, 0.5, 0.5]], "relaxed_in": "r²SCAN", "starting_structure": "a measured one from the Crystallography Open Database", "slab": {"atoms": 28, "thickness_A": 15.7, "surface_cell": {"a": 4.5, "b": 6.36, "gamma": 90.0}}}, "ground_state": {"method": "r²SCAN", "program": "dft", "energy_above_hull_meV_per_atom": 9, "magnetic_order": "none"}, "run_times": {"this_property": ["The learned potential PET-OMat, first guess at the structure, which DFT may not use (4 atoms): 15 s on 4 vCPUs (AMD EPYC).", "The learned potential PET-OMat, screening and relaxations of candidate slabs, 3 runs (at most 112 atoms): from 24 s (1 face) to 89 s (8 faces) on 16 vCPUs (AMD EPYC), summing to 2.4 min.", "r²SCAN relaxation in a fixed cell, 5 runs (cell with vacuum): from 18 s (20 atoms, 81 k-points, 4 steps) to 86 s (32 atoms, 45 k-points, 5 steps) on 16 vCPUs (AMD EPYC), summing to 3.6 min.", "r²SCAN single point, 7 runs: from 19 s (16 atoms, 169 k-points, cell with vacuum) to 85 s (32 atoms, 91 k-points, cell with vacuum) on 16 vCPUs (AMD EPYC), summing to 4.8 min.", "r²SCAN single point, 3 runs (4 atoms): from 36 s (3,042 k-points) to 72 s (3,393 k-points) on 4 vCPUs (AMD EPYC), summing to 2.5 min.", "Together these used 3.1 vCPU-hours.", "These runs were for 5 cuts of its faces together."]}}